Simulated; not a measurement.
{"formula": "CaMg2Rh", "space_group": "Pnma", "property": "orbital make-up of the electronic states", "method": {"name": "r²SCAN, with Löwdin's projections of the states", "program": "our DFT code", "known_error": "In our tests on 61 crystals, our DFT code and VASP agreed within 0.05 eV on a centre and 1 point on a share nine times in ten, but another choice of orbitals often changes a share by 10 to 60% of itself, and typically moves a centre by 0.1 eV, or by 0.3 for an early metal's d and 0.7 for a metal's p."}, "notes": ["Our DFT code projects the states on free atoms' orbitals, made orthogonal by Löwdin's method, and our own script averages over energy, so counts and shares are approximate.", "A shell's centre is the mean energy of the middle 80% of its filled states, over all its element's atoms, and its marks are the means around their 10% and 90% points. Its count includes its share of the bonds, so a formally empty shell has one too.", "Energies are from the Fermi level, and states are counted down to −12 eV. A shell may have gaps between its marks, so its centre is a mean and needn't be a level. Weight in a distant band can pull a mark far out, and the centre too.", "Densities of states are of both spins, and are converged to about 5%, except beside narrow peaks and in dips. Those at the Fermi level are averaged over about 0.1 eV, so beside a steep edge they take in its tail.", "The empty d shell of Ca is projected on for the shares, and not for the counts.", "The d shell of Ca is wide enough to take in part of the neighbours' states, so its weight at the Fermi level can be too high."], "caution": "Some of these results are doubtful; see the notes after them.", "values": {"filled_shells": {"Rh 4d": {"electrons_per_atom": 9.1, "centre_eV": -2.0, "lower_mark_eV": -2.8, "upper_mark_eV": -1.3}}, "states_at_the_fermi_level_per_eV_per_atom": 0.45, "mean_states_per_eV_per_atom_in_ranges_from_the_fermi_level": {"−1.5 to 0 eV": 0.44, "−0.3 to 0 eV": 0.43, "0 to 0.3 eV": 0.5, "0 to 1.5 eV": 0.49}, "shares_at_the_fermi_level_percent": {"Ca 3d": 21, "Rh 4d": 20, "the rest": 58}, "states_at_the_fermi_level_per_eV_per_atom_of_its_element": {"Ca 3d": 0.39, "Rh 4d": 0.37}}, "structure": {"cell": {"a": 7.838, "b": 7.835, "c": 5.68}, "sites": [["Ca", "4c", 0.0343, 0.25, 0.0973], ["Mg", "8d", 0.1652, 0.0578, 0.6043], ["Rh", "4c", 0.3728, 0.25, 0.8809]], "relaxed_in": "r²SCAN", "starting_structure": "a calculated one from the Materials Cloud three-dimensional crystals database, as copied in the data set Massive Atomic Diversity"}, "ground_state": {"method": "r²SCAN", "program": "our DFT code", "energy_above_hull_meV_per_atom": 0, "magnetic_order": "none"}, "notes_on_the_results": {"notes": ["Within 1.5 eV of the Fermi level the density of states, per eV and atom and averaged over about 0.1 eV, is highest (0.93) at the lower end of that range. Within 1.5 eV of the Fermi level it is lowest (0.31) at +1.00 eV.", "The rest of the states lies in shells that aren't named, such as most elements' outer s, or in no orbital, as between the atoms. At the Fermi level it is so large that the named shells are a poor description. Most metals' empty p shells aren't projected on, so their neighbours' counts and shares take in part of that weight."]}, "run_times": {"this_property": ["Our DFT code, r²SCAN single point with density of states, 2 runs (16 atoms, 150 k-points, 972-point k-mesh for the density of states): 43 to 50 s each on 16 vCPUs (AMD EPYC).", "Of these, the runs added for the analysis of the shells (methods run: r²SCAN) used 11 vCPU-minutes.", "Of these, the runs added for the analysis of the Fermi level (methods run: r²SCAN) used 13 vCPU-minutes.", "A calculation may also rest on runs that weren't added for it."]}}